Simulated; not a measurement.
{"formula": "Cu3N", "space_group": "Pm-3m", "property": "a first look at the phonon spectrum and its stability", "method": {"name": "harmonic phonons in a learned potential, starting from the crystal as relaxed in r²SCAN", "program": "the learned potential PET-OMAD", "settings": {"potential": "PET-OMAD"}, "run_in": "PET-OMAD", "by_quantity": ["standard entropy: PET-OMAD, harmonic, on a structure that the potential relaxed and DFT didn't, at 298 K", "heat capacity: PET-OMAD, harmonic, at constant volume, on a structure that the potential relaxed and DFT didn't, at 298 K", "highest phonon at Γ without LO–TO splitting: PET-OMAD, harmonic, on a structure that the potential relaxed and DFT didn't"], "in_general": "The potential, and not DFT, relaxes the crystal. Force constants come from moving each atom in a supercell. A potential has no electric fields or spins, so the LO–TO splitting is missing. In PET-MAD, 14 of 217 non-magnetic crystals known at room temperature have imaginary modes, and nine in ten of the stable ones' entropies lie within 8% of measured ones (CRC Handbook; Robie and Hemingway, 1995). The potential gives the forces, and no DFT is run. Our own scripts relax the crystal, and find the force constants and frequencies at the calculated wavevectors. phonopy interpolates, and the scripts sum over its modes."}, "notes": ["Dispersion: every mode's frequency in cm⁻¹ along three lines from Γ, in the reciprocal axes of the conventional cell, up to the wave that doubles the primitive cell. A point with * is interpolated."], "structure": {"cell": {"a": 3.788}, "sites": [["Cu", "3c", 0, 0.5, 0.5], ["N", "1b", 0.5, 0.5, 0.5]], "relaxed_in": "r²SCAN", "starting_structure": "a measured one from the Crystallography Open Database"}, "values": {"has_no_imaginary_phonon_by_a_learned_potential": true, "lowest_optical_phonon_at_Γ_(negative_if_imaginary)_by_a_learned_potential_in_cm⁻¹": 82, "highest_phonon_at_Γ_without_the_LO_shift_by_a_learned_potential_in_cm⁻¹": 655, "lowest_phonon_among_the_waves_that_double_the_cell_(negative_if_imaginary)_by_a_learned_potential_in_cm⁻¹": 44, "most_imaginary_phonon_(negative_or_0_if_there_is_none)_by_a_learned_potential_in_cm⁻¹": 0, "top_of_the_phonon_spectrum_by_a_learned_potential_in_cm⁻¹": 655, "mean_phonon_frequency_by_a_learned_potential_in_cm⁻¹": 253, "ratio_of_the_lowest_phonon_gap's_upper_edge_to_its_lower_(1_if_there_is_no_gap)_by_a_learned_potential": 1.7, "zero-point_energy_by_a_learned_potential_in_meV_per_atom": 47.0, "vibrational_entropy_at_298_K_by_a_learned_potential_in_J/(K·mol_of_atoms)": 32.4, "harmonic_heat_capacity_at_298_K_by_a_learned_potential_in_J/(K·mol_of_atoms)": 21.0}, "notes_on_the_results": {"notes": ["Harmonic phonons in the learned potential PET-OMAD, which learned PBEsol, from moving each atom in a supercell at least 13 Å across. The potential itself relaxed the crystal, to 13.39 Å³ per atom, and every value here is for that structure, which DFT didn't relax. The potential has no electric fields, so a polar insulator's LO–TO splitting is missing, and the top of its spectrum may be too low.", "Stability: no mode is imaginary at the wavevectors that were calculated, and the interpolation finds none between them, though it can miss a weak instability to a uniform strain.", "At Γ the optical modes are at 82 (×3), 140 (×3) and 655 (×3) cm⁻¹. No mode elsewhere is higher.", "On the zone's boundary, where a wave doubles the cell, the lowest mode at each point is 44 cm⁻¹ at X, 55 cm⁻¹ at M and 57 cm⁻¹ at R. The softest has 93% of its kinetic energy on Cu, and moves the atoms mostly across the wavevector. Cu moves furthest.", "Branches, with each element's share of their kinetic energy: 9 from 0 to 355 cm⁻¹ (96% Cu); 3 from 602 to 655 cm⁻¹ (88% N, 12% Cu). The gap between them is 247 cm⁻¹ wide, and the frequency of its upper edge is 1.70 times that of its lower edge.", "The mean frequency is 253 cm⁻¹. By element it is 145 for Cu and 575 for N. At 298 K the root-mean-square displacement along one axis is 0.123 Å for Cu and 0.085 Å for N.", "The zero-point energy is 47.0 meV per atom, and the vibrational free energy, with it, is −8 meV per atom at 298 K, −136 at 600 K and −363 at 1000 K. At 298 K the entropy is 32.4 and the heat capacity at constant volume 21.0 J/(K·mol of atoms), which is 84% of 3R. These leave out anharmonicity, thermal expansion and any part of the electrons or spins.", "Along (ζ, 0, 0), ζ = 0: 0 (×3), 82 (×3), 140 (×3), 655 (×3); ζ = 1/8*: 17 (×2), 60, 78, 84 (×2), 139 (×2), 160, 651, 654 (×2); ζ = 1/4*: 32 (×2), 69, 78, 90 (×2), 137 (×2), 222, 639, 651 (×2); ζ = 3/8*: 41 (×2), 58, 77, 100 (×2), 132 (×2), 282, 621, 648 (×2); ζ = 1/2: 44 (×2), 52, 76, 106 (×2), 127 (×2), 307, 611, 646 (×2).", "Along (ζ, ζ, 0), ζ = 0: as above; ζ = 1/8*: 25, 55, 68, 78, 84, 86, 139, 154, 166, 649, 651, 653; ζ = 1/4: 50, 69, 74, 74, 95, 103, 134, 203, 238, 634, 638, 647; ζ = 3/8*: 59, 70, 70, 76, 103, 117, 122, 255, 305, 615, 618, 639; ζ = 1/2: 55, 68 (×2), 96, 107 (×2), 122, 276, 332, 607 (×2), 635.", "Along (ζ, ζ, ζ), ζ = 0: as above; ζ = 1/8*: 57 (×2), 77, 79, 85 (×2), 154 (×2), 172, 648 (×2), 651; ζ = 1/4*: 70 (×2), 71, 101 (×2), 107, 202 (×2), 254, 630 (×2), 636; ζ = 3/8*: 61, 62 (×2), 116 (×2), 118, 255 (×2), 326, 610 (×2), 613; ζ = 1/2: 57 (×3), 122 (×3), 277 (×2), 355, 602 (×3)."]}, "run_times": {"this_calculation": ["The learned potential PET-OMAD, relaxation, and finite-displacement phonons in a supercell (128 atoms, 24 displacements): 16 s on 4 vCPUs (Intel Xeon).", "phonopy, phonon spectrum and thermal properties from given force constants (4 atoms): 1 s on 4 vCPUs (Intel Xeon).", "phonopy, phonon dispersion from given force constants (4 atoms): 1 s on 4 vCPUs (Intel Xeon).", "Together these used 72 vCPU-seconds."]}}